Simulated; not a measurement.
{"material": "Sn(100) on C(0001) (graphite structure)", "family": "metal films on covalent crystals", "design": {"metal": "Sn(100)", "substrate": "graphite(0001)"}, "interface": "Sn(100) on C(0001) (graphite structure)", "metal_structure": "β-tin", "model": "A clean film on a clean face, at 0 K. It is strained to a common cell with at least six of its atoms to a layer, and never to a smaller one or a multiple of that, even where the two lattices match, so it usually meets the face at many different sites. The work of adhesion is the work to part them, or twice the metal's surface energy if that is less. The contact angle follows from it by the Young–Dupré equation.", "method": "r²SCAN+rVV10 with PAW at 450 eV, in the DFT code. The learned potential PET-MAD searched for the face's reconstruction and the film's placing, and DFT relaxed the lowest that it found, with the ceramic's lower half held and the film's outer layers rigid. There is no dipole correction. The ceramic's surface energy is for a slab 50 Å thick, with four times the layers of the one under the film and all its atoms free, by r²SCAN+rVV10, with its own PAW datasets and a smooth cutoff centred on 450 eV, with a dipole correction and 0.05 eV of smearing. A slab half as thick gives the same within 1%. Each material's crystal, the ceramic's surface energy, the metal's and an insulator's band edges were calculated once beforehand, and aren't among this design's timed runs. The crystals and edges are from the DFT code, and a surface energy whose method isn't given above is from the DFT code.", "check_against_measurements": {"summary": "This method failed its check. The work of adhesion was compared with published wetting, mostly read at second hand. Nearly all is of liquid drops, whose works were divided by 0.78, the median ratio of the liquids' measured tensions to the calculated surface energies. On 27 pairs, changes were 0.65 J/m² off, where 0.45 was allowed and predicting none gives 0.61, and the values were 0.7 J/m² too high on average, perhaps because the measured faces were oxidised. Changes of metal on one crystal were 0.44 off, against 0.70, and changes of crystal 0.92, against 0.36. The angle was not scored, and the height and the barrier are unchecked. Only six of the listed crystals were compared, and no film of Sb, Bi or a compound.", "properties": {}}, "known_limit": "The work to part is the strained film's, while the metal's surface energy is the unstrained one. The contact angle, the cap on the work of adhesion and any interface energy therefore mix the two, and may be biased where the strain changes the film's area by over 5%, as it does in this cell. The size of that bias wasn't calculated.", "caution": "Some of these results are doubtful; see the notes after them.", "work_of_adhesion_J_per_m2": 0.41, "work_to_part_J_per_m2": 0.41, "work_to_part_before_sides_relax_J_per_m2": 0.41, "work_to_part_by_PET_MAD_J_per_m2": 0.01, "given_back_as_sides_relax_J_per_m2": {"film": 0.0, "ceramic": 0.0}, "contact_angle_degrees": 108, "metal_surface_energy_J_per_m2": 0.59, "ceramic_surface_energy_mean_of_both_faces_J_per_m2": 0.22, "first_layer_above_highest_ceramic_atom_angstrom": 3.53, "first_layer_to_nearest_ceramic_atom": {"Sn–C": {"least_angstrom": 3.54, "mean_angstrom": 3.58, "film_atoms": 6, "film_atoms_near_the_least": 6, "near_means_within_angstrom": 0.35}}, "in_the_top_angstrom_of_a_cell_of_the_bare_face": "2 C", "area_angstrom2": 52.2, "film_principal_strains": [0.0103, -0.0696], "angle_as_laid_between_film_shortest_in_plane_bond_and_face_shortest_repeat_degrees": 0.0, "k_mesh": [4, 3, 1], "structure_relaxed_by_PET_MAD": {"cell_angstrom": [[-1.228, 6.379, 0.0], [-7.365, -4.252, 0.0], [0.0, 0.0, 35.622]], "elements": ["C", "C", "C", "C", "C", "C", "C", "C", "C", "C", "C", "C", "C", "C", "C", "C", "C", "C", "C", "C", "C", "C", "C", "C", "C", "C", "C", "C", "C", "C", "C", "C", "C", "C", "C", "C", "C", "C", "C", "C", "C", "C", "C", "C", "C", "C", "C", "C", "C", "C", "C", "C", "C", "C", "C", "C", "C", "C", "C", "C", "C", "C", "C", "C", "C", "C", "C", "C", "C", "C", "C", "C", "C", "C", "C", "C", "C", "C", "C", "C", "Sn", "Sn", "Sn", "Sn", "Sn", "Sn", "Sn", "Sn", "Sn", "Sn", "Sn", "Sn", "Sn", "Sn", "Sn", "Sn", "Sn", "Sn", "Sn", "Sn", "Sn", "Sn", "Sn", "Sn"], "positions_angstrom": [[-6.174, -2.143, 5.5], [-7.402, -0.017, 5.5], [-3.719, -2.143, 5.5], [-4.947, -0.017, 5.5], [-6.174, 2.109, 5.5], [-2.492, -0.017, 5.5], [-3.719, 2.109, 5.5], [-0.037, -0.017, 5.5], [-1.264, 2.109, 5.5], [-2.492, 4.235, 5.5], [-4.947, -1.434, 5.5], [-6.174, 0.692, 5.5], [-2.492, -1.434, 5.5], [-3.719, 0.692, 5.5], [-4.947, 2.818, 5.5], [-1.264, 0.692, 5.5], [-2.492, 2.818, 5.5], [-6.174, -3.561, 5.5], [-7.402, -1.434, 5.5], [-1.264, 4.944, 5.5], [-6.138, -2.126, 9.065], [-7.365, 0.0, 9.065], [-3.683, -2.126, 9.065], [-4.91, 0.0, 9.065], [-6.138, 2.126, 9.065], [-2.455, 0.0, 9.065], [-3.683, 2.126, 9.065], [0.0, 0.0, 9.065], [-1.228, 2.126, 9.065], [-2.455, 4.252, 9.065], [-6.138, -0.709, 9.065], [-7.365, 1.418, 9.065], [-3.683, -0.709, 9.065], [-4.91, 1.418, 9.065], [-4.91, -2.835, 9.065], [-2.455, 1.418, 9.065], [-3.683, 3.544, 9.065], [-7.365, -2.835, 9.065], [-1.228, 3.544, 9.065], [-1.228, -0.709, 9.065], [-6.123, -2.136, 12.797], [-7.35, -0.01, 12.799], [-3.668, -2.136, 12.796], [-4.895, -0.01, 12.796], [-6.122, 2.116, 12.796], [-2.44, -0.01, 12.8], [-3.667, 2.116, 12.798], [0.015, -0.01, 12.8], [-1.212, 2.116, 12.801], [-2.44, 4.242, 12.802], [-4.895, -1.427, 12.796], [-6.122, 0.699, 12.797], [-2.44, -1.427, 12.8], [-3.668, 0.699, 12.798], [-4.895, 2.825, 12.796], [-1.212, 0.699, 12.802], [-2.44, 2.825, 12.802], [-6.123, -3.554, 12.798], [-7.35, -1.427, 12.8], [-1.212, 4.951, 12.801], [-6.101, -2.121, 16.495], [-7.328, 0.004, 16.495], [-4.873, 4.257, 16.494], [-4.873, 0.005, 16.49], [-6.1, 2.13, 16.494], [-2.418, 0.005, 16.498], [-3.646, 2.131, 16.495], [-8.556, 2.131, 16.498], [-1.191, 2.131, 16.495], [-2.418, 4.257, 16.495], [-6.101, -0.704, 16.492], [-7.328, 1.422, 16.496], [-3.645, -0.704, 16.494], [-4.873, 1.422, 16.492], [-6.101, 3.548, 16.494], [-2.418, 1.422, 16.495], [-3.646, 3.548, 16.496], [-7.328, -2.83, 16.498], [-1.191, 3.548, 16.494], [-2.418, 5.675, 16.497], [-4.708, 9.155, 21.255], [-6.344, 3.487, 21.286], [-1.844, 8.445, 21.253], [-2.989, 5.702, 21.247], [-5.854, 6.41, 21.262], [-8.716, 7.121, 21.244], [-1.113, 5.217, 24.145], [-3.976, 5.928, 24.151], [-6.843, 6.635, 24.158], [-3.611, 8.884, 24.133], [-5.245, 3.213, 24.159], [-8.113, 3.921, 24.14], [-4.477, 9.09, 27.188], [-6.114, 3.42, 27.188], [-1.613, 8.381, 27.188], [-3.147, 5.723, 27.188], [-6.012, 6.432, 27.188], [-8.876, 7.141, 27.188], [-0.999, 5.192, 30.122], [-3.863, 5.9, 30.122], [-6.728, 6.609, 30.122], [-3.761, 8.913, 30.122], [-5.398, 3.243, 30.122], [-8.262, 3.952, 30.122]]}, "structure_relaxed_by_DFT": {"cell_angstrom": [[-1.228, 6.379, 0.0], [-7.365, -4.252, 0.0], [0.0, 0.0, 35.622]], "elements": ["C", "C", "C", "C", "C", "C", "C", "C", "C", "C", "C", "C", "C", "C", "C", "C", "C", "C", "C", "C", "C", "C", "C", "C", "C", "C", "C", "C", "C", "C", "C", "C", "C", "C", "C", "C", "C", "C", "C", "C", "C", "C", "C", "C", "C", "C", "C", "C", "C", "C", "C", "C", "C", "C", "C", "C", "C", "C", "C", "C", "C", "C", "C", "C", "C", "C", "C", "C", "C", "C", "C", "C", "C", "C", "C", "C", "C", "C", "C", "C", "Sn", "Sn", "Sn", "Sn", "Sn", "Sn", "Sn", "Sn", "Sn", "Sn", "Sn", "Sn", "Sn", "Sn", "Sn", "Sn", "Sn", "Sn", "Sn", "Sn", "Sn", "Sn", "Sn", "Sn"], "positions_angstrom": [[-6.174, -2.143, 5.5], [-7.402, -0.017, 5.5], [-3.719, -2.143, 5.5], [-4.947, -0.017, 5.5], [-6.174, 2.109, 5.5], [-2.492, -0.017, 5.5], [-3.719, 2.109, 5.5], [-0.037, -0.017, 5.5], [-1.264, 2.109, 5.5], [-2.492, 4.235, 5.5], [-4.947, -1.434, 5.5], [-6.174, 0.692, 5.5], [-2.492, -1.434, 5.5], [-3.719, 0.692, 5.5], [-4.947, 2.818, 5.5], [-1.264, 0.692, 5.5], [-2.492, 2.818, 5.5], [-6.174, -3.561, 5.5], [-7.402, -1.434, 5.5], [-1.264, 4.944, 5.5], [-6.138, -2.126, 9.065], [-7.365, 0.0, 9.065], [-3.683, -2.126, 9.065], [-4.91, 0.0, 9.065], [-6.138, 2.126, 9.065], [-2.455, 0.0, 9.065], [-3.683, 2.126, 9.065], [0.0, 0.0, 9.065], [-1.228, 2.126, 9.065], [-2.455, 4.252, 9.065], [-6.138, -0.709, 9.065], [-7.365, 1.418, 9.065], [-3.683, -0.709, 9.065], [-4.91, 1.418, 9.065], [-4.91, -2.835, 9.065], [-2.455, 1.418, 9.065], [-3.683, 3.544, 9.065], [-7.365, -2.835, 9.065], [-1.228, 3.544, 9.065], [-1.228, -0.709, 9.065], [-6.141, -2.13, 12.483], [-7.368, -0.004, 12.483], [-3.686, -2.13, 12.483], [-4.913, -0.004, 12.482], [-6.141, 2.122, 12.482], [-2.458, -0.004, 12.483], [-3.686, 2.122, 12.483], [-0.003, -0.004, 12.483], [-1.23, 2.122, 12.483], [-2.458, 4.248, 12.483], [-4.914, -1.422, 12.483], [-6.141, 0.704, 12.482], [-2.459, -1.422, 12.483], [-3.686, 0.704, 12.483], [-4.914, 2.83, 12.483], [-1.231, 0.704, 12.483], [-2.459, 2.83, 12.483], [-6.141, -3.548, 12.483], [-7.369, -1.422, 12.483], [-1.231, 4.957, 12.483], [-6.141, -2.16, 15.869], [-7.369, -0.035, 15.875], [-4.913, 4.218, 15.868], [-4.914, -0.035, 15.874], [-6.141, 2.092, 15.875], [-2.459, -0.034, 15.864], [-3.686, 2.092, 15.875], [-8.596, 2.092, 15.869], [-1.232, 2.092, 15.869], [-2.458, 4.218, 15.867], [-6.142, -0.744, 15.871], [-7.369, 1.383, 15.879], [-3.686, -0.744, 15.866], [-4.914, 1.383, 15.874], [-6.141, 3.51, 15.873], [-2.459, 1.383, 15.868], [-3.686, 3.51, 15.873], [-7.369, -2.87, 15.869], [-1.232, 3.509, 15.869], [-2.458, 5.636, 15.866], [-4.84, 9.188, 19.397], [-6.473, 3.52, 19.428], [-1.978, 8.476, 19.441], [-2.917, 5.685, 19.42], [-5.791, 6.38, 19.421], [-8.651, 7.096, 19.356], [-1.115, 5.221, 22.205], [-3.984, 5.933, 22.25], [-6.848, 6.639, 22.24], [-3.595, 8.887, 22.227], [-5.227, 3.214, 22.219], [-8.094, 3.92, 22.248], [-4.478, 9.099, 25.22], [-6.115, 3.43, 25.22], [-1.614, 8.391, 25.22], [-3.149, 5.733, 25.22], [-6.013, 6.442, 25.22], [-8.877, 7.15, 25.22], [-1.0, 5.201, 28.154], [-3.865, 5.91, 28.154], [-6.729, 6.619, 28.154], [-3.762, 8.922, 28.154], [-5.399, 3.252, 28.154], [-8.264, 3.961, 28.154]]}, "notes_on_the_results": {"warnings": ["The film lies on a thinner slab than the surface energy is for, and wasn't tried on a thicker one.", "PET-MAD has no long-range dispersion, and widens the gaps between this crystal's layers. The lowest is held 6% too wide. DFT may have stopped before the upper ones closed, so a rise of the whole top layer isn't the film's doing, and the work to part may be a little low.", "The film lies far from the ceramic, and its relaxation tested each atom's force but not the net pull on the film. So it may lie a little high, which would make the work to part a little low."]}, "run_times": ["search of a film's placings with PET-MAD (104 atoms): 89 s on 16 vCPUs (Intel Xeon).", "r²SCAN+rVV10 relaxation of a slab, 5 runs (24 to 104 atoms): 42 to 608 s each on 16 vCPUs (AMD EPYC, Intel Xeon)."]}